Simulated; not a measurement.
{"title": "SiH₂Cl* → SiH₂* + Cl*, at the two atoms of one dimer (Si–SiH₂Cl and Si–Cl) on Si₀.₅Ge₀.₅(001)-2×1, strained to the lattice of Si (−2.0%)", "sort": "decomposition of an adsorbed fragment", "process": "epitaxy on Si₀.₅Ge₀.₅ from the vapour, or its doping, pretreatment or contamination", "equation": "SiH₂Cl* → SiH₂* + Cl*", "surface": "Si₀.₅Ge₀.₅(001)-2×1, strained to the lattice of Si (−2.0%): rows of dimers, eight to a cell. It is clean but for the reacting site. The site is the two atoms of one dimer (Si and Si), of which the first bears SiH₂Cl and the second Cl. In the equation, * marks a group on the surface.", "series": [{"series": "decomposition of an adsorbed fragment, as the crystal changes (reaction: SiH₂Cl* → SiH₂* + Cl*; face: (001)-2×1; cover of the other sites: none; other atom's group: Cl; strain: that of growth on Si; at the two atoms of one dimer (Si–SiH₂Cl and Si–Cl))", "what_changes": "the crystal", "here": "Si₀.₅Ge₀.₅"}, {"series": "decomposition of an adsorbed fragment, as the reaction changes (crystal: Si₀.₅Ge₀.₅; face: (001)-2×1; cover of the other sites: none; site: the two atoms of one dimer; other atom's group: Cl; strain: that of growth on Si)", "what_changes": "the reaction", "here": "SiH₂Cl* → SiH₂* + Cl*, at the two atoms of one dimer (Si–SiH₂Cl and Si–Cl)"}], "method": {"slab": "The slab has 7 atomic layers, and was built, before its strain, at the weighted mean of the r²SCAN+rVV10 lattice constants of Si and Ge. Its atoms are in one fixed random arrangement, apart from the site's, and other arrangements would give other values. Its lowest two layers are held, as is the underside's ending of H. The top's reconstruction and cover were chosen, and weren't tested against others. For this record DFT relaxed all but the 64 held atoms of the slab's 149 (Ge₅₅Si₅₈H₃₄Cl₂), in a periodic cell of 15.37 by 15.37 Å at 90° (2.36 nm²) that is 25 Å high.", "dft": "Plane-wave PAW DFT in our DFT code, with a cutoff of 510 eV (around which the plane waves fade out), the single k-point (0.25, 0.25), Gaussian smearing of 0.02 eV and a dipole correction. Structures were converged on r²SCAN+rVV10's own forces, to 0.03 eV/Å unless a doubt says otherwise, by our optimiser, in which a learned potential only chooses the next point. Each energy is then a single point with a search for lower electronic states, magnetic ones included. The values in HSE06-D3(BJ), rev-vdW-DF2 and RPBE are such single points on r²SCAN+rVV10's structures, and not those methods' own minima or saddles. RPBE has no dispersion term, so can put a state that dispersion binds, as it does a large adsorbed molecule, far too high.", "search": "Paths were searched with the potential PET-MAD (PET-MAD-S 1.6, learned from r²SCAN without spin), with D3(BJ) added. From 13 choices of reacting atoms it relaxed 101 poses with the bonds half made, tried to climb from 16 of them to saddles, and drove the bonds from 10 other starts, and found 10 paths, repeats included. The choices were of these sorts: the group's Cl moves to a surface Ge atom that is two bonds from its site, and its Si atom bonds to a surface Si atom that is bonded to its site; the group's Cl moves to a surface Ge atom that is two bonds from its site, and its Si atom bonds to a surface Si atom that is two bonds from its site; the group's Cl moves to a surface Ge atom that is two bonds from its site, and its Si atom bonds to a surface Si atom that is three or more bonds from its site; the group's Cl moves to a surface Si atom that is two bonds from its site, and its Si atom bonds to a surface Si atom that is bonded to its site; the group's Cl moves to a surface Si atom that is two bonds from its site, and its Si atom bonds to a surface Ge atom that is two bonds from its site; the group's Cl moves to a surface Si atom that is two bonds from its site, and its Si atom bonds to a surface Si atom that is three or more bonds from its site; the group's Cl moves to a surface Si atom that is three or more bonds from its site, and its Si atom bonds to a surface Si atom that is bonded to its site; the group's Cl moves to a surface Si atom that is three or more bonds from its site, and its Si atom bonds to a surface Ge atom that is two bonds from its site; and 2 more. 3 of the lowest paths were then tried in DFT. The record gives one that runs downhill from the gas if there is one, and otherwise the lowest, preferring those without side reactions. Each saddle has a negative curvature in DFT, and was followed down on both sides. A lower path, or another reaction altogether, may exist.", "zero_point_terms": "They are harmonic, from the vibrations of 13 atoms at and around the reacting bonds, with all the others held. Each is for r²SCAN+rVV10's own states, and needn't suit a method whose value is between others.", "warnings": "The optimiser's points go through the program's interface for dynamics, which can warn of a trajectory's energy whenever the search jumps to an unrelated structure. A real change of electronic state at a given structure shows against its single point, and is then listed as a doubt."}, "known_errors": ["This sort of step missed our check against measurements. Against a barrier that we estimated from the measured lifetime of SiH₃ on Si(001) and an assumed prefactor, with zero-point terms added and the lowest of our mechanisms, r²SCAN+rVV10 was 0.34 eV too low (36% of its size). On the same structures the error was 0.34 eV (37%) in HSE06-D3(BJ), 0.53 eV (56%) in rev-vdW-DF2, 0.40 eV (43%) in RPBE.", "In 94 random steps of this kind, a second search with two to four times the tries found a path more than 0.1 eV lower, or one with no barrier, in 6, where barriers averaged 1.0 eV. Six slower ones hadn't ended, and neither search can find a mechanism that wasn't among its routes.", "On our structures, mostly of non-metals, VASP's single points repeated 133 of r²SCAN+rVV10's barriers to 0.008 eV on average (1% of their mean size), and 159 reaction energies to 0.012 eV (1%). A finer k-mesh moved such values by under 0.01 eV on average (under 1%), and by 0.17 eV at most.", "Energies are electronic ones, extrapolated to no smearing, with no zero-point, thermal or entropy terms and no spin–orbit coupling. They hold for this slab and coverage, and the slab's size wasn't varied for this case."], "doubts": ["Some of these results are doubtful; see the notes after them."], "reacting_bonds": {"site_and_mechanism": "the group's Cl moves to a surface Si atom that is three or more bonds from its site, and its Si atom bonds to a surface Si atom that is two bonds from its site", "bonds_to_form": ["Cl147–Si10", "Si146–Si15"], "bonds_to_break": ["Si146–Cl147"]}, "outcome": "One saddle was found on the path.", "values": [{"quantity": "barrier", "definition": "The energy of the saddle less that of the surface before the step.", "eV": {"r²SCAN+rVV10": 0.6, "HSE06-D3(BJ)": 0.6, "rev-vdW-DF2": 0.55, "RPBE": 0.75}, "agreement": "The slab's 3 methods with dispersion span 0.05 eV, or 8% of r²SCAN+rVV10's value.", "zero_point_term_to_add_eV": {"r²SCAN+rVV10": -0.02}}, {"quantity": "reverse barrier", "definition": "The energy of the saddle less that of the path's end.", "eV": {"r²SCAN+rVV10": 1.19, "HSE06-D3(BJ)": 1.05, "rev-vdW-DF2": 0.84, "RPBE": 1.04}, "agreement": "The slab's 3 methods with dispersion span 0.35 eV, or 29% of r²SCAN+rVV10's value.", "zero_point_term_to_add_eV": {"r²SCAN+rVV10": -0.02}}, {"quantity": "reaction energy", "definition": "The energy of the path's end less that of the surface before the step. It's negative where the step releases energy. The product is the minimum in which this path ends, relaxed again from a start with unpaired spins, and may not be the lowest.", "eV": {"r²SCAN+rVV10": -0.59, "HSE06-D3(BJ)": -0.45, "rev-vdW-DF2": -0.29, "RPBE": -0.29}, "agreement": "The slab's 3 methods with dispersion agree on the sign, and span 0.30 eV, or 51% of r²SCAN+rVV10's value. RPBE, without dispersion, has the same sign as r²SCAN+rVV10.", "zero_point_term_to_add_eV": {"r²SCAN+rVV10": 0.0}}], "rate_constants": {"about": "log₁₀ of rates in s⁻¹ over one saddle at one site, by harmonic transition-state theory. Each takes its method's energies, and r²SCAN+rVV10's quantum vibrations of the atoms that the zero-point terms cover, with those under 50 cm⁻¹ raised to that. The spread is that of the methods with dispersion. It isn't the whole error, since tunnelling, other paths, anharmonic motion and the other atoms' entropy are left out. None is given where a barrier is too low for the theory, or from a molecule that the method binds by under 3kT. They haven't been checked against measurements, and aren't rates of growth or etching.", "tables": [{"of": "From the surface before the step over the saddle.", "rates": [{"celsius": 400, "log10_per_second": {"r²SCAN+rVV10": 7.5, "HSE06-D3(BJ)": 7.5, "rev-vdW-DF2": 7.9, "RPBE": 6.4}, "spread_in_decades": 0.4}, {"celsius": 600, "log10_per_second": {"r²SCAN+rVV10": 8.5, "HSE06-D3(BJ)": 8.5, "rev-vdW-DF2": 8.8, "RPBE": 7.7}, "spread_in_decades": 0.3}, {"celsius": 800, "log10_per_second": {"r²SCAN+rVV10": 9.2, "HSE06-D3(BJ)": 9.2, "rev-vdW-DF2": 9.4, "RPBE": 8.5}, "spread_in_decades": 0.2}, {"celsius": 1000, "log10_per_second": {"r²SCAN+rVV10": 9.6, "HSE06-D3(BJ)": 9.6, "rev-vdW-DF2": 9.8, "RPBE": 9.0}, "spread_in_decades": 0.2}]}, {"of": "Backwards from the path's end over the saddle.", "rates": [{"celsius": 400, "log10_per_second": {"r²SCAN+rVV10": 3.7, "HSE06-D3(BJ)": 4.8, "rev-vdW-DF2": 6.4, "RPBE": 4.9}, "spread_in_decades": 2.7}, {"celsius": 600, "log10_per_second": {"r²SCAN+rVV10": 5.8, "HSE06-D3(BJ)": 6.6, "rev-vdW-DF2": 7.8, "RPBE": 6.6}, "spread_in_decades": 2.0}, {"celsius": 800, "log10_per_second": {"r²SCAN+rVV10": 7.1, "HSE06-D3(BJ)": 7.7, "rev-vdW-DF2": 8.7, "RPBE": 7.8}, "spread_in_decades": 1.6}, {"celsius": 1000, "log10_per_second": {"r²SCAN+rVV10": 8.0, "HSE06-D3(BJ)": 8.5, "rev-vdW-DF2": 9.4, "RPBE": 8.5}, "spread_in_decades": 1.4}]}]}, "notes": ["The path was built on another form of the surface, to which the potential relaxed it. In DFT that lies 0.11 eV below the prepared one, whose place it takes as the reference.", "A separate search over sites and conformers found no product of this equation alone that lies more than 0.05 eV below this path's.", "Some of this surface's bare mixed dimers have Si up, as a row's tilts were started alternating. ", "HSE06-D3(BJ)'s values are less sure, since the program warned of the surface before the step, the saddle and the path's end (dispersion reference change)."], "states": {"about": "All of these are r²SCAN+rVV10's, unless a key names another method. An atom's number is its place in the cell, and a bonded neighbour is any atom within about 1.3 times the sum of the covalent radii, which at a saddle can be a mere contact. Energies count from the surface before the step, with any arriving gas far away. An imaginary wavenumber is from DFT's curvature along a direction that the optimiser's model gave, so its size is a lower limit. Stiff vibrations are the harmonic ones above 1300 cm⁻¹, of the atoms around the reacting bonds alone. Bader's charges are left out where their basins were doubtful, and on a slab with covalent bonds between like atoms, where their signs can mislead. Löwdin's are on another scale, and are too positive by the electrons that their orbitals miss, as their mean shows. Atoms' moments are Hirshfeld's. A slab's gap and edges are those of the whole thin slab at its k-points, surface states and underside included, so they aren't the material's own. Those points omit Γ, so they can overstate even the slab's gap, and serve only to compare states. The dipole is the whole cell's, and is positive where its positive end is on top.", "in_order": [{"state": "the surface before the step", "is": "a minimum", "energy_eV": 0.0, "lengths_Å": {"Cl147–Si10": 3.62, "Si146–Si15": 4.21, "Si146–Cl147": 2.08}, "stiff_vibrations_per_cm": [2221, 2236], "bonded_neighbours_Å": {"Si10": "Si26 2.32, Si9 2.34, Ge22 2.35", "Si15": "Si31 2.38, Si27 2.39, Ge16 2.38", "Si146": "H149 1.48, H148 1.48, Cl147 2.08, Si11 2.33", "Cl147": "Si146 2.08"}, "loewdin_charges_e": {"Si10": 0.26, "Si15": -0.11, "Si146": 0.64, "Cl147": -0.26, "mean of all atoms": 0.04}, "gap_eV": {"r²SCAN+rVV10": 0.83, "HSE06-D3(BJ)": 1.21}, "band_edges_from_the_vacuum_eV": {"r²SCAN+rVV10": {"highest_filled": -5.29, "lowest_empty": -4.46}, "HSE06-D3(BJ)": {"highest_filled": -5.45, "lowest_empty": -4.23}}, "dipole_e_Å": -0.26}, {"state": "the path's start", "is": "a minimum", "energy_eV": 0.0, "lengths_Å": {"Cl147–Si10": 3.62, "Si146–Si15": 4.13, "Si146–Cl147": 2.08}}, {"state": "the saddle", "is": "a saddle", "energy_eV": 0.6, "lengths_Å": {"Cl147–Si10": 2.33, "Si146–Si15": 3.05, "Si146–Cl147": 2.46}, "angles_deg": {"Si146–Cl147–Si10": 115, "Cl147–Si146–Si15": 153}, "imaginary_wavenumber_per_cm": 163, "stiff_vibrations_per_cm": [2207, 2246], "bonded_neighbours_Å": {"Si10": "Cl147 2.33, Si26 2.33, Si9 2.48, Ge22 2.37", "Si15": "Si27 2.38, Si31 2.40, Ge16 2.40", "Si146": "H149 1.48, H148 1.48, Si11 2.38, Cl147 2.46", "Cl147": "Si10 2.33, Si146 2.46"}, "loewdin_charges_e": {"Si10": 0.31, "Si15": -0.13, "Si146": 0.53, "Cl147": -0.18, "mean of all atoms": 0.04}, "gap_eV": {"r²SCAN+rVV10": 0.79, "HSE06-D3(BJ)": 1.16}, "dipole_e_Å": -0.15}, {"state": "the path's end", "is": "a minimum", "energy_eV": -0.59, "lengths_Å": {"Cl147–Si10": 2.08, "Si146–Si15": 2.39, "Si146–Cl147": 4.29}, "stiff_vibrations_per_cm": [2169, 2191], "bonded_neighbours_Å": {"Si10": "Cl147 2.08, Si26 2.35, Si9 2.40, Ge22 2.38", "Si15": "Si27 2.34, Si31 2.38, Si146 2.39, Ge16 2.44", "Si146": "H148 1.49, H149 1.49, Si15 2.39, Si11 2.41", "Cl147": "Si10 2.08"}, "loewdin_charges_e": {"Si10": 0.39, "Si15": 0.02, "Si146": 0.35, "Cl147": -0.23, "mean of all atoms": 0.04}, "moments_muB": {"cell": 0.0, "Si9": 0.58, "Ge16": -0.54}, "gap_eV": {"r²SCAN+rVV10": 0.75, "HSE06-D3(BJ)": 1.07}, "dipole_e_Å": -0.25}]}, "structures": {"about": "Positions in Å of the reacting groups and the atoms that hold them, with the vacuum along +z. The slab is periodic in its plane, so two bonded atoms may be printed a cell apart. The minima and saddles are r²SCAN+rVV10's.", "the path's start": "Si9 0.56 7.77 15.54; Si10 2.80 7.70 14.82; Si11 8.35 7.76 15.28; Si15 8.22 11.52 15.56; Ge16 10.50 11.59 14.87; Ge22 3.76 5.64 14.22; Si26 3.67 9.70 14.03; Si27 7.84 9.71 14.06; Si31 7.83 13.32 14.06; Si146 7.51 7.92 17.45; Cl147 5.45 8.10 17.25; H148 7.76 6.71 18.26; H149 7.99 9.12 18.17", "the saddle": "Si9 0.73 7.76 15.68; Si10 3.15 7.74 15.12; Si11 8.17 7.85 15.19; Si15 8.24 11.36 15.47; Ge16 10.55 11.57 14.86; Ge22 3.72 5.67 14.11; Si26 3.71 9.71 14.01; Si27 7.87 9.70 13.80; Si31 7.78 13.28 14.11; Si146 6.66 9.01 16.61; Cl147 4.62 7.68 16.92; H148 6.77 9.24 18.07; H149 5.79 9.97 15.91", "the path's end": "Si9 0.75 7.75 15.20; Si10 3.15 7.74 15.25; Si11 8.39 7.94 15.31; Si15 8.44 11.32 15.28; Ge16 10.88 11.54 15.27; Ge22 3.72 5.69 14.17; Si26 3.71 9.69 14.06; Si27 7.91 9.62 13.75; Si31 7.80 13.31 14.15; Si146 7.65 9.67 16.81; Cl147 3.82 7.78 17.22; H148 8.05 9.68 18.24; H149 6.16 9.69 16.73"}, "notes_on_the_results": {"doubts": ["A further relaxation, which began with an unpaired electron on each lone dangling bond, lowered the path's end by 0.21 eV in r²SCAN+rVV10, and the values use that form. The way to it wasn't calculated, and any other state with two such bonds may be too high by about as much."]}, "run_times": ["relaxations with the learned potential PET-MAD and D3(BJ) (149 atoms): 144 s on 8 vCPUs (AMD EPYC).", "r²SCAN+rVV10 relaxation in our DFT code, with the learned potential PET-MAD choosing the steps, 23 runs (149 to 151 atoms): 73 to 518 s each on 16 vCPUs (AMD EPYC, Intel Xeon).", "r²SCAN+rVV10 single point in our DFT code, with a search for lower electronic states, 23 runs (149 atoms): 182 to 526 s each on 16 vCPUs (AMD EPYC, Intel Xeon).", "search for the step's paths with the learned potential PET-MAD and D3(BJ) (149 atoms): 1,945 s on 16 vCPUs (AMD EPYC).", "r²SCAN+rVV10 search for saddles and their ends in our DFT code, with the learned potential PET-MAD choosing the steps (149 atoms): 1,332 s on 16 vCPUs (AMD EPYC).", "rev-vdW-DF2 single point in our DFT code, with a search for lower electronic states (149 atoms): 260 s on 16 vCPUs (Intel Xeon).", "RPBE single point in our DFT code, with a search for lower electronic states (149 atoms): 120 s on 16 vCPUs (AMD EPYC).", "HSE06-D3(BJ) single point in our DFT code, with a search for lower electronic states (149 atoms): 42 s on one H100.", "rev-vdW-DF2 single points on 2 structures in our DFT code, with a search for lower electronic states (149 atoms): 330 s on 16 vCPUs (AMD EPYC).", "RPBE single points on 2 structures in our DFT code, with a search for lower electronic states (149 atoms): 288 s on 16 vCPUs (AMD EPYC).", "HSE06-D3(BJ) single points on 2 structures in our DFT code, with a search for lower electronic states (149 atoms): 62 s on one H100.", "r²SCAN+rVV10 force constants by finite differences in our DFT code, 3 runs (149 atoms): 1,348 to 4,738 s each on 16 vCPUs (AMD EPYC).", "search for the lowest product with the learned potential PET-MAD and D3(BJ) (149 atoms): 572 s on 16 vCPUs (AMD EPYC)."]}